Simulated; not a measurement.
{"formula": "ZnIrF6", "space_group": "R-3", "property": "infrared spectrum", "method": {"name": "r²SCAN, from the harmonic vibrations at Γ and the Born charges, with those charges from Berry phases, and with the electronic permittivity in HSE06", "program": "dft", "known_error": "In our tests of r²SCAN on 200 measured infrared and Raman lines of 41 crystals, half of the frequencies were within 1.6% and nine in ten within 7%, soft ones worst, but no intensity was compared with a measurement; none of those tests was on a magnet."}, "notes": ["In our tests HSE06's electronic permittivity was 5% below the measured one in MnO, and 7 to 25% below PBEsol+U's in four oxides.", "By symmetry, the optical modes are 3Ag + 3Eg, seen in Raman spectra alone; and 4Au + 4Eu, seen in infrared spectra alone.", "Only a few kinds of bond are examined in naming a mode's motion, so it may also stretch others.", "The lines are at their harmonic, transverse frequencies. Stability away from Γ wasn't calculated. Intensities are areas, averaged over directions and for a mole of the formula as it's written. A relative one has the largest as 100, and is null where symmetry forbids the line. Brackets give the direction of the field that is absorbed. Only the main shares of the kinetic energy are given.", "The values leave out spin–orbit coupling.", "The remaining notes are on the crystal's structure and ground state.", "With spin–orbit coupling a gap in r²SCAN is usually too narrow, so it needn't be nearer the real one than the gap without.", "The magnetic orders were compared without spin–orbit coupling, which is strong on Ir, and can change which is lowest.", "r²SCAN can choose the wrong magnetic order, or give one to a crystal that really has none."], "caution": "The crystal's structure or ground state is in some doubt; see the notes after the results.", "values": {"infrared_active_lines": 8, "strongest_line_cm-1": 551, "its_intensity_km_per_mol": 1029, "total_intensity_km_per_mol": 2134, "highest_polar_longitudinal_frequency_cm-1": 651, "lines": [{"frequency_cm-1": 137, "symmetry": "Eg", "relative_intensity": null, "raman_active": true, "kinetic_energy": "F 100%"}, {"frequency_cm-1": 166, "symmetry": "Eu (⊥ c)", "relative_intensity": 16, "raman_active": false, "kinetic_energy": "Zn 49%, F 45%"}, {"frequency_cm-1": 178, "symmetry": "Au (∥ c)", "relative_intensity": 12, "raman_active": false, "kinetic_energy": "Zn 68%, F 27%"}, {"frequency_cm-1": 203, "symmetry": "Eu (⊥ c)", "relative_intensity": 0, "raman_active": false, "kinetic_energy": "F 62%, Zn 21%, Ir 16%"}, {"frequency_cm-1": 229, "symmetry": "Ag", "relative_intensity": null, "raman_active": true, "kinetic_energy": "F 100%"}, {"frequency_cm-1": 230, "symmetry": "Eg", "relative_intensity": null, "raman_active": true, "kinetic_energy": "F 100%", "motion": "stretches Zn–F"}, {"frequency_cm-1": 234, "symmetry": "Au (∥ c)", "relative_intensity": 3, "raman_active": false, "kinetic_energy": "F 76%, Ir 23%"}, {"frequency_cm-1": 245, "symmetry": "Ag", "relative_intensity": null, "raman_active": true, "kinetic_energy": "F 100%"}, {"frequency_cm-1": 340, "symmetry": "Au (∥ c)", "relative_intensity": 3, "raman_active": false, "kinetic_energy": "F 82%", "motion": "stretches Zn–F"}, {"frequency_cm-1": 341, "symmetry": "Eu (⊥ c)", "relative_intensity": 15, "raman_active": false, "kinetic_energy": "F 76%", "motion": "stretches Zn–F"}, {"frequency_cm-1": 358, "symmetry": "Eg", "relative_intensity": null, "raman_active": true, "kinetic_energy": "F 100%", "motion": "stretches Ir–F"}, {"frequency_cm-1": 550, "symmetry": "Au (∥ c)", "relative_intensity": 58, "raman_active": false, "kinetic_energy": "F 84%, Ir 16%", "motion": "stretches Ir–F"}, {"frequency_cm-1": 551, "symmetry": "Eu (⊥ c)", "relative_intensity": 100, "raman_active": false, "kinetic_energy": "F 86%", "motion": "stretches Ir–F"}, {"frequency_cm-1": 637, "symmetry": "Ag", "relative_intensity": null, "raman_active": true, "kinetic_energy": "F 100%", "motion": "stretches Ir–F"}]}, "structure": {"cell": {"a": 4.993, "c": 13.801}, "sites": [["Zn", "3a", 0, 0, 0], ["Ir", "3b", 0, 0, 0.5], ["F", "18f", 0.0097, 0.3592, 0.2491]], "relaxed_in": "r²SCAN", "starting_structure": "a calculated one, made by putting other elements into a structure from the Materials Project or the Crystallography Open Database and relaxing it with the learned potential PET-OMat"}, "ground_state": {"method": "r²SCAN", "program": "dft", "energy_above_hull_meV_per_atom": 0, "magnetic_order": "ferromagnetic", "kind_of_order_is_decided_in_this_method": false}, "notes_on_the_results": {"notes": ["The Born charges, as means over directions and each element's atoms, are 2.69 for Zn, 3.66 for Ir and −1.06 for F. A line's dipole needn't follow from the mean Born charges, since their principal values run from −2.16 to −0.48 for F.", "The remaining notes are on the crystal's structure and ground state.", "The magnetic order is undecided, since the lowest states are too close to rank with confidence.", "Without a U, the gap in r²SCAN of a compound with moments on an open d shell can be several times too narrow.", "Spin–orbit coupling takes the ground state's largest spin moment from 0.52 to 0.30 μB."]}, "run_times": {"this_property": ["r²SCAN finite-difference Γ-point phonons with their ground state (8 atoms, 432 k-points, spin-polarised): 2.4 min on 16 vCPUs (AMD EPYC).", "r²SCAN single point with Berry-phase polarisation (8 atoms, 8×8×8 k-mesh, spin-polarised): 15 s on 4 vCPUs (AMD EPYC).", "r²SCAN single point with Berry-phase polarisation, 8 runs (8 atoms, 8×8×8 k-mesh, spin-polarised): 21 to 31 s each on 16 vCPUs (AMD EPYC), summing to 3.3 min.", "HSE06 single point (8 atoms, 98 k-points, spin-polarised): 32 s on 16 vCPUs (AMD EPYC).", "HSE06 DFPT permittivity and Born charges with their ground state (8 atoms, 98 k-points, further k-points of its own for the field's response, spin-polarised): 3.5 min on 16 vCPUs (AMD EPYC).", "Together these used 2.6 vCPU-hours."]}}